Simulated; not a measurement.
{"formula": "Ca7SnN6", "space_group": "Ibam", "property": "electric field gradients and quadrupole couplings", "method": {"name": "r²SCAN", "program": "dft", "known_error": "In our tests on 74 crystals, 83 quadrupole couplings of various elements lay typically 10% from the measured ones, and within 25% four times in five, though small ones can be far off."}, "notes": ["The gradients are for atoms at rest. Vzz is the tensor's principal value of largest size. A coupling is the size of eQVzz/h, for the isotope's tabulated quadrupole moment Q (Stone, IAEA, INDC(NDS)-0833, 2021). A site's number counts its element's sites in the structure's order.", "Spin–orbit coupling is left out, which can move the gradients at and beside Sn. In our tests it moved some heavy elements' by next to nothing, and Bi's in Bi₂Se₃ by over half.", "The remaining notes are on the crystal's structure and ground state.", "The gap in r²SCAN is typically 20 to 30% too narrow, by our tests."], "values": {"sites": {"Ca1": {"Vzz_1e21_V_per_m2": -5.32, "asymmetry": 0.79, "isotope": "43Ca", "quadrupole_coupling_size_MHz": 5.25, "highest_NQR_line_MHz": 1.05}, "Ca2": {"Vzz_1e21_V_per_m2": 4.83, "asymmetry": 0.75, "isotope": "43Ca", "quadrupole_coupling_size_MHz": 4.77, "highest_NQR_line_MHz": 0.96}, "Ca3": {"Vzz_1e21_V_per_m2": -3.82, "asymmetry": 0.41, "isotope": "43Ca", "quadrupole_coupling_size_MHz": 3.77, "highest_NQR_line_MHz": 0.794}, "Sn": {"Vzz_1e21_V_per_m2": 11.0, "asymmetry": 0.26}, "N1": {"Vzz_1e21_V_per_m2": -1.29, "asymmetry": 0.17, "Vzz_axis": "towards a neighbouring Ca", "isotope": "14N", "quadrupole_coupling_size_MHz": 0.637, "highest_NQR_line_MHz": 0.505}, "N2": {"Vzz_1e21_V_per_m2": 3.86, "asymmetry": 0.6, "Vzz_axis": "at 20° to its shortest bond (to Sn)", "isotope": "14N", "quadrupole_coupling_size_MHz": 1.91, "highest_NQR_line_MHz": 1.72}}}, "structure": {"cell": {"a": 6.338, "b": 11.767, "c": 12.668}, "sites": [["Ca", "4a", 0, 0, 0.25], ["Ca", "8j", 0.215, 0.0479, 0], ["Ca", "16k", 0.1215, 0.2773, 0.1268], ["Sn", "4b", 0.5, 0, 0.25], ["N", "8j", 0.1215, 0.848, 0], ["N", "16k", 0.2023, 0.3858, 0.3232]], "relaxed_in": "r²SCAN", "starting_structure": "a calculated one from the Materials Project"}, "ground_state": {"method": "r²SCAN", "program": "dft", "energy_above_hull_meV_per_atom": 32, "magnetic_order": "none"}, "notes_on_the_results": {"notes": ["By Löwdin's projections, N1's p orbital along the axis of Vzz holds 1.46 electrons, and the two across it 1.43 each on average; N2's p orbital along the axis of Vzz holds 1.33 electrons, and the two across it 1.52 each on average. These counts move charge from anions to cations, so they compare only between sites with like neighbours, and to about 0.03 electron. In our tests an imbalance of under 0.2 electron followed the gradient poorly."]}, "run_times": {"this_property": ["r²SCAN single point with electric field gradients (28 atoms, 96 k-points): 11 s on 16 vCPUs (AMD EPYC).", "r²SCAN single point (28 atoms, 96 k-points): 15 s on 16 vCPUs (AMD EPYC).", "Together these used 6.9 vCPU-minutes."]}}